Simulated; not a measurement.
{"formula": "RbBa2Cr2Cl11", "space_group": "I4/mmm", "property": "orbital make-up of the electronic states", "method": {"name": "r²SCAN+U+rVV10 (U = 1 eV on Cr), with Löwdin's projections of the states", "program": "our DFT code", "known_error": "In our tests on eleven compounds of Cr to Ni, VASP's U, which acts on other orbitals than our DFT code's, gave the d states 1 to 9 points more of the valence edge, in one made the lowest empty state another band's, and moved the d states' centre up by up to 0.4 eV and the anion's p down by up to 0.6 in the five where those were compared, while another choice of orbitals often changes a share by 10 to 60% of itself."}, "notes": ["Our DFT code projects the states on free atoms' orbitals, made orthogonal by Löwdin's method, and our own script averages over energy, so counts and shares are approximate.", "A shell's centre is the mean energy of the middle 80% of its filled states, over all its element's atoms, and its marks are the means around their 10% and 90% points. Its count includes its share of the bonds, so a formally empty shell has one too.", "Energies are from the valence-band top, and states are counted down to −17 eV. A shell may have gaps between its marks, so its centre is a mean and needn't be a level. Weight in a distant band can pull a mark far out, and the centre too.", "The U lowers the filled states of the shell that it acts on and raises the empty ones, so these figures depend on its size.", "The shares of the highest filled and the lowest empty state are means over any states that are degenerate with them. Those within 0.3 eV can differ, since a flatter band nearby can outweigh that state.", "The rest of the states lies in shells that aren't named, such as most elements' outer s, or in no orbital, as between the atoms. Most metals' empty p shells aren't projected on, so their neighbours' counts and shares take in part of that weight.", "The empty d shell of Ba is projected on for the shares, and not for the counts.", "The d shell of Ba is wide enough to take in part of the neighbours' states, so its weight in the filled states can be too high.", "These states are calculated without spin–orbit coupling, which would split Ba 5p and Rb 4p.", "The remaining notes are on the crystal's structure and ground state.", "In our tests on five chlorides and bromides, the gap in r²SCAN with a U was up to 1.5 eV too narrow.", "r²SCAN+U+rVV10 can choose the wrong magnetic order, or give one to a crystal that really has none."], "values": {"filled_shells": {"Rb 4p": {"electrons_per_atom": 6.0, "centre_eV": -8.87, "lower_mark_eV": -8.9, "upper_mark_eV": -8.8}, "Ba 5p": {"electrons_per_atom": 6.0, "centre_eV": -11.0, "lower_mark_eV": -11.1, "upper_mark_eV": -10.9}, "Cr 3d": {"electrons_per_atom": 4.5, "centre_eV": -1.91, "lower_mark_eV": -4.6, "upper_mark_eV": -0.2}, "Cl 3p": {"electrons_per_atom": 5.6, "centre_eV": -1.66, "lower_mark_eV": -3.3, "upper_mark_eV": -0.3}}, "shares_within_0.3_eV_of_the_valence_band_top_percent": {"Cl 3p": 72, "Cr 3d": 26, "Ba 5d": 1, "the rest": 1}, "shares_within_0.3_eV_of_the_conduction_band_bottom_percent": {"Cr 3d": 64, "Cl 3p": 27, "the rest": 8}, "shares_of_the_highest_filled_state_percent": {"Cl 3p": 84, "Cr 3d": 15, "the rest": 1}, "shares_of_the_lowest_empty_state_percent": {"Cr 3d": 69, "Cl 3p": 21, "the rest": 10}}, "structure": {"cell": {"a": 6.886, "c": 18.611}, "sites": [["Rb", "2a", 0, 0, 0], ["Ba", "4d", 0, 0.5, 0.25], ["Cr", "4e", 0, 0, 0.3738], ["Cl", "2b", 0, 0, 0.5], ["Cl", "4e", 0, 0, 0.2491], ["Cl", "16m", 0.2409, 0.2409, 0.3695]], "relaxed_in": "r²SCAN+U+rVV10 (U = 1 eV on Cr)", "starting_structure": "a calculated one, made by putting other elements into a structure from the Materials Project or the Crystallography Open Database and relaxing it with the learned potential PET-OMat"}, "ground_state": {"method": "r²SCAN+U+rVV10", "program": "our DFT code", "energy_above_hull_meV_per_atom": 23, "magnetic_order": "antiferromagnetic"}, "notes_on_the_results": {"notes": ["The highest energy at which Rb 4p holds most of the states is −8.84 eV, and the next band begins 4.40 eV above that. The highest energy at which Ba 5p holds most of the states is −10.84 eV, and the next band begins 1.95 eV above that."]}, "run_times": {"this_property": ["Our DFT code, r²SCAN+U+rVV10 single point with density of states, 2 runs (16 atoms, 4×4×4 k-mesh, 9×9×9 k-mesh for the density of states, spin-polarised): 73 s to 2.7 min each on 16 vCPUs.", "Of these, the runs added for the analysis of the shells (methods run: r²SCAN+U+rVV10) used 19 vCPU-minutes.", "Of these, the runs added for the analysis of the band edges (methods run: r²SCAN+U+rVV10) used 43 vCPU-minutes.", "A calculation may also rest on runs that weren't added for it."]}}